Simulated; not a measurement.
{"formula": "CaZn2", "space_group": "Fd-3m", "property": "optical response and colour of a metal", "method": {"name": "r²SCAN", "program": "dft", "known_error": "In our tests on 21 metals, its reflectance near 633 nm missed the measured one by 4 percentage points in the median, but by 19 to 28 in copper, TiN and AuAl₂, and in an earlier test by 38 in VN."}, "notes": ["The spectrum is that of independent particles, without local fields or spin–orbit coupling. The free electrons' damping isn't calculated, but taken as 0.1 eV. The transitions between bands are smeared by 0.1 eV, and their lifetimes, which would smooth peaks and dips, are left out.", "A reflectance is a flat surface's at normal incidence, and the colour is that of its mirror reflection in daylight. They and ε are means over polarisations. The film is free-standing and has that mean ε, and the sunlight is AM1.5G. The sphere is far smaller than the wavelength, and a value for a range is a mean over photon energy. The dip is the lowest clear local minimum from 390 to 750 nm, and its place is only rough.", "The lowest plasmon is taken as the first energy at which ε₁ rises through zero with an ε₂ under 2, or under 5 if that zero is sharp. The strongest peak of energy loss can lie far higher. Over 8 eV ε₁ often grazes zero, so the plasmon can be many eV wide, and another zero could have counted. Its energy hasn't been tested against measurement."], "caution": "The crystal's structure or ground state is in some doubt; see the notes after the results.", "structure": {"origin_choice": 2, "cell": {"a": 7.778}, "sites": [["Ca", "8a", 0.125, 0.125, 0.125], ["Zn", "16d", 0.5, 0.5, 0.5]], "relaxed_in": "r²SCAN", "starting_structure": "a calculated one from the Open Quantum Materials Database"}, "values": {"unscreened_plasma_energy_of_free_electrons_eV": 6.08, "lowest_plasmon_eV": 11.56, "interband_onset_eV": null, "reflectance_percent": {"450 nm": 77, "550 nm": 68, "633 nm": 83, "650 nm": 83}, "permittivity_at_633_nm": {"ε1": -17, "ε2": 8.1}, "dip_in_reflectance": {"wavelength_nm": 550, "reflectance_percent": 68}, "interband_ε2": {"0.5 eV": 62, "0.75 eV": 31, "1 eV": 26, "1.25 eV": 37, "1.5 eV": 28, "2 eV": 7.1, "3 eV": 3.8, "5 eV": 6.5}, "plasmonic_quality_−ε1/ε2_at_633_nm": 2.1, "colour_CIELAB": {"L*": 89, "a*": 7, "b*": -1, "C*": 7}, "sunlight_absorbed_by_an_opaque_piece_percent": 23, "daylight_through_a_10_nm_film_percent": 37, "absorption_of_a_small_sphere_in_water_um2_per_um3": {"400 to 700 nm": 26, "700 to 1350 nm": 2.8}, "mean_interband_ε2_from_800_to_2500_nm": 34}, "ground_state": {"method": "r²SCAN", "program": "dft", "energy_above_hull_meV_per_atom": 41, "magnetic_order": "none"}, "notes_on_the_results": {"notes": ["The mean ε₁ first rises through zero at 3.81 eV, but with an ε₂ of 4.2 that is too damped to count as a plasmon. With such a loss a zero counts only if its width is under a fifth of its energy, and this one's width is 1.85 eV. The lowest zero that is sharp, or has little loss, is the plasmon at 11.56 eV.", "Up to 8 eV, the mean ε₂ of the transitions between bands has local peaks of 42 at 1.3 eV, 9.5 at 2.3 eV and 6.5 at 4.9 eV. It is already over 1 at 0.3 eV, the lowest energy that is looked at, so no onset is given. A clear window, in which it stays under 1 just above the plasmon, is looked for only where the plasmon lies under 5 eV.", "Between 0.5 and 5 eV, a small sphere of it in water absorbs with its most prominent peak at 3.40 eV, where its cross-section for each volume is 111 μm² per μm³ and ε is −3.0 + 3.2i. The sphere's plasmon needs ε₁ near −3.5 and a small ε₂.", "The remaining notes are on the crystal's structure and ground state.", "The crystal lies 41 meV per atom above another structure of this formula, one from the Materials Project in space group Imma."]}, "run_times": {"this_property": ["r²SCAN single point with independent-particle optics (6 atoms, 8×8×8 k-mesh, 83 bands, k·p interpolation between the k-points): 55 s on 4 vCPUs (Intel Xeon)."]}}